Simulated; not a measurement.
{"formula": "ScMgAu", "space_group": "P6_3/mmc", "property": "relaxed structure and formation energy", "method": {"name": "r²SCAN", "program": "our DFT code", "known_error": "On alloys and other crystals with few anions or none in our tests, it missed measured formation enthalpies by 0.05 eV per atom and volumes by 1.5% on average. Its competing phases and elements may have used any of our builds. Put on one zero, their energies agreed within 0.13 meV per atom in nine of ten, but about one magnetic run in fifty ended in another state."}, "notes": ["A learned potential took the relaxation's first steps, and DFT finished it. No distortion of lower symmetry was looked for, except any that an order of spins or orbitals brings, so the crystal may be unstable against one.", "The values with spin–orbit coupling rest on a further run, with no atom moved. All the others leave it out. In our tests on six compounds, our DFT code and VASP differed by 0.01 eV per atom on average in the coupling's effect on the formation energy.", "The hull is built from a list of measured and predicted phases of these elements, in the same method. Most of those were relaxed by a learned potential and then loosely by DFT, which in a few left the potential's cell as it was.", "In our tests the cohesive energies of 22 transition metals missed by 0.4 eV per atom on average, and a compound carries its elements' errors in proportion.", "The states at the Fermi level are averaged over about 0.1 eV.", "The formation energy is relative to hcp Sc (ferromagnetic in r²SCAN, unlike the real metal; the moments lower that metal by about 40 meV per Sc atom), hcp Mg and fcc Au."], "structure": {"cell": {"a": 4.819, "c": 5.848}, "sites": [["Sc", "2c", "1/3", "2/3", 0.25], ["Mg", "2a", 0, 0, 0], ["Au", "2d", "1/3", "2/3", 0.75]], "relaxed_in": "r²SCAN", "before_relaxation": {"source": "a calculated one from the Open Quantum Materials Database", "space_group": "P6_3/mmc", "cell": {"a": 4.83, "c": 5.854}, "sites": [["Sc", "2c", "1/3", "2/3", 0.25], ["Mg", "2a", 0, 0, 0], ["Au", "2d", "1/3", "2/3", 0.75]]}}, "values": {"formation_energy_eV_per_atom": -0.659, "energy_above_hull_meV_per_atom": 8, "cohesive_energy_eV_per_atom": 3.71, "band_gap_eV": 0.0, "states_at_fermi_level_per_eV_per_atom": 0.56, "unenhanced_sommerfeld_coefficient_mJ_per_K2_per_mol_of_atoms": 1.33, "density_g_per_cm3": 7.52, "volume_Å3_per_atom": 19.6, "magnetic_order": "none", "formation_energy_with_spin_orbit_eV_per_atom": -0.687, "band_gap_with_spin_orbit_eV": 0.0, "states_at_fermi_level_with_spin_orbit_per_eV_per_atom": 0.53, "dimensions_of_bonding": 3, "is_polar": false, "nearest_neighbours_Å": {"Sc–Au": 2.78, "Mg–Mg": 2.92}, "neighbours": {"Sc": "5 Au (3 at 2.78 and 2 at 2.92 Å) and 6 Mg at 3.14 Å", "Mg": "2 Mg at 2.92 Å, 6 Sc at 3.14 Å and 6 Au at 3.14 Å", "Au": "5 Sc (3 at 2.78 and 2 at 2.92 Å) and 6 Mg at 3.14 Å"}, "lowest_mixture_of_other_formulas": [{"formula": "Sc2MgAu2", "space_group": "P4/mbm", "share_of_atoms": 0.417, "formation_energy_eV_per_atom": -0.743, "structure_is_from": "OQMD"}, {"formula": "Mg3Au", "space_group": "P6_3cm", "share_of_atoms": 0.333, "formation_energy_eV_per_atom": -0.434, "structure_is_from": "the Materials Project"}, {"formula": "Sc2Au", "space_group": "Pnma", "share_of_atoms": 0.25, "formation_energy_eV_per_atom": -0.715, "structure_is_from": "the Materials Project"}], "energy_above_that_mixture_meV_per_atom": -26}, "notes_on_the_results": {"notes": ["The crystal lies 8 meV per atom above another structure of this formula, one from OQMD in space group Pnma. That structure has a formation energy of −0.667 eV per atom and 19.7 Å³ per atom, and is listed with 12 atoms in its primitive cell. On its own mesh of k-points, that structure's gap is zero in r²SCAN.", "No lower state came from starting with parallel or opposed spins."]}, "run_times": {"relaxation_and_ground_state": ["The learned potential PET-MAD, first guess at the structure, which DFT may not use (6 atoms): 9 s on 4 vCPUs (AMD EPYC).", "Our DFT code, r²SCAN single point, 8 runs: from 6 s (6 atoms, 100 k-points, spin-polarised) to 20 s (12 atoms, 192 k-points, spin-polarised, light settings) on 4 vCPUs (AMD EPYC), summing to 85 s.", "Our DFT code, r²SCAN single point, 3 runs (12 atoms, 192 k-points, spin-polarised, light settings): 10 to 16 s each on 16 vCPUs (AMD EPYC), summing to 40 s.", "Our DFT code, r²SCAN relaxation (6 atoms, 448 k-points, 5 steps): 11 s on 4 vCPUs (AMD EPYC).", "Our DFT code, r²SCAN single point with band energies (6 atoms, 448 k-points, bands at 162 k-points): 12 s on 4 vCPUs (AMD EPYC).", "Our DFT code, r²SCAN single point with density of states (6 atoms, 180 k-points, 1,440-point k-mesh for the density of states): 12 s on 4 vCPUs (AMD EPYC).", "Our DFT code, r²SCAN+SOC single point with density of states (6 atoms, 180 k-points, 1,440-point k-mesh for the density of states): 14 s on 16 vCPUs (AMD EPYC).", "Together these used 23 vCPU-minutes."]}}